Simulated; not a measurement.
{"step": "Rh(acac)3* → Rh(CH3C(O)CHC(CH2)O)(acac)2* + H*", "covered_by": "NH*, 6 in the cell, or 3.8 a nm²", "abbreviations": {"acac": "acetylacetonate, C5H7O2"}, "face": "Rh(111)", "about": "Part of a network of reactions for the thermal atomic layer deposition of Rh on itself. The slab was cut from the crystal at rev-vdW-DF2's lattice (a = 3.811 Å), and is 6.6 Å thick, with its lowest 50% of atoms held. In rev-vdW-DF2's tests of this slab with Cl, CO and an adatom, a finer k-mesh than the energies' moved an energy of adsorption by up to 0.01 eV (0.6%), a wider cell (where the site was the same) by 0.04 eV (2.1%), and more held layers by 0.06 eV (3.0%), where the percentages are of those energies' mean size. The clean slab has no moment in rev-vdW-DF2, but r²SCAN+rVV10 has a magnetic state that is 3 meV an atom lower, which isn't used.", "method": "Plane-wave PAW DFT in our DFT code. rev-vdW-DF2 made the structures and vibrations, from starts that learned potentials proposed, and r²SCAN+rVV10, optB88-vdW and RPBE are single points on those structures. optB88-vdW is close kin to rev-vdW-DF2, so their agreement shows little. RPBE has no dispersion, so it binds large fragments too weakly, to the slab and to each other. A star marks what is adsorbed. Energies are electronic, with no zero-point energy unless they say so. PET-MAD ran with D3 dispersion. The slab is Rh100, with its lowest 50 atoms held, in a cell of 1.57 nm² by 27.5 Å, with a dipole correction. Its k-mesh is 2×2 shifted for structures and 3×3 for energies, which are extrapolated from a Gaussian smearing of 0.2 eV. Each energy had a search for lower electronic states. rev-vdW-DF2's also tested for a magnet, and the other methods have spin only where it found one. In a bond or a structure the slab's atoms are marked (s) and the layer's (l), and z is from the slab's highest atom under the layer alone. Atoms count as bonded within 1.22 times the sum of their covalent radii plus 0.1 Å, and hollows of different stacking aren't told apart. Wavenumbers are with the slab held still, so by the reduced mass the stretch of a bond to one of its atoms is too low, by up to about half where that atom is much the lighter. The layer is held still too, so the stretch of a heavy atom's bond to one of its light atoms can be several times too low. The layer's copies are spectators, and whatever the equation names is added to them. Every structure has that same count, which stay whole on the slab but are arranged anew, and its energy is taken against the layer alone, as its own search arranged it, which needn't be the lowest way. What is added can squeeze the spectators into the rest of a small cell, which can cost more than on a wide face at this coverage. Only a metal atom that is added, bare or in a complex, may bond to spectators, and not if one of its ligands is their like. Any other bond to one counts as another species, and so as another step. Whether such a layer would form, or last at a process's temperature, isn't tested here. Each reactant and product is at its lowest found, in a cell of its own with the whole layer. But Rh(acac)3* was sought by landing the free molecule, so a lower form may lie behind a barrier. A path may pass through such a form, and the values still count from the given one.", "the_layer_alone_in_rev-vdW-DF2": {"copies_by_their_bonds": {"N to 3 Rh": 6}}, "search": "The learned potential PET-MAD began 18 scans and 40 guesses with the bonds half made, tried tops in 80 further arrangements of the spectators, and refined the lowest. DFT tried 2 of its lowest paths, and a lower one may exist. Moves between sites, of the spectators too, are taken to be faster than the step.", "known_errors": ["Against 15 barriers of small molecules on Ru, Rh, Ir and NiAl, derived from measurements (three are those of functionals that match molecular beams, one of them RPBE), the mean absolute error was 0.41 eV (46% of the mean size) in rev-vdW-DF2, 0.50 (55%) in r²SCAN+rVV10, 0.35 (39%) in optB88-vdW and 0.16 (18%) in RPBE. On average rev-vdW-DF2 put the 7 from the gas 0.56 eV (77%) too low, the 5 splittings on the surface 0.29 eV (31%) too low and the 3 recombinations 0.28 eV (22%) too high. In rev-vdW-DF2, 29 differences between them of over 0.2 eV (0.87 on average) were 58% off, and 86% had the right sign. So rev-vdW-DF2 missed our pass mark (0.2 eV and 25%, with differences under 50% off and 85% right in sign). RPBE met it. Trends between faces are barely tested. No measured case had a halogen, a precursor or a large ligand, or was on Mo or a silicide.", "In all 26 whole reactions that were checked against tabulated enthalpies (of metal halides, carbonyls and RuO₄), all four methods put the way from the gaseous precursor to the film too far uphill, by a mean 1.6 to 1.9 eV a molecule (47% to 57% of the mean size). Their spread doesn't show this error, and how it's shared among the steps is unknown.", "That check is of clean faces. Among spectators only two values were checked, water's binding among O on Ru and CO's barrier to burning among O on Rh (with 0.44 of a layer, against the measured 0.5), and the mean absolute error was 0.18 eV (20% of the mean size) in rev-vdW-DF2, 0.33 (37%) in r²SCAN+rVV10, 0.18 (21%) in optB88-vdW and 0.27 (30%) in RPBE. These are too few for a pass.", "A lower arrangement may exist. A fragment that is no step's reactant has seldom had such a start.", "Of 161 random states and tops on covered faces, a search twice as long from another seed found one lower by over 0.1 eV for 29 (18%), by 1.12 eV at most, and only a higher one for 25. It found one for 1 of the 2 that had none.", "In 14 random cases with no spin in the narrower cells, VASP's r²SCAN+rVV10 gave the saddles' heights over their two ends within 0.008 eV of this program's on average (1.0% of their mean size), and 0.04 eV at worst."], "outcome": "The top is a saddle that was converged on DFT's forces, with a negative curvature along its mode. DFT relaxations from its two sides gave the structures before and after it. Those could stop at 0.05 eV/Å, so either may be a shelf and no true minimum.", "top_above_the_reactants_eV": {"covered": {"rev-vdW-DF2": 0.5, "r²SCAN+rVV10": 0.5, "optB88-vdW": 0.61, "RPBE": 0.26, "range": "0.35 eV, 75% of their mean size (0.11 eV without RPBE)"}, "clean": {"rev-vdW-DF2": 0.39, "r²SCAN+rVV10": 0.33, "optB88-vdW": 0.5, "RPBE": 0.5}}, "top_above_the_free_molecule_eV": {"covered": {"rev-vdW-DF2": -0.93, "r²SCAN+rVV10": -1.78, "optB88-vdW": -0.94, "RPBE": 3.09, "range": "4.87 eV, 289% of their mean size (0.85 eV without RPBE)", "signs": "differ, but only by RPBE's"}, "clean": {"rev-vdW-DF2": -2.05, "r²SCAN+rVV10": -2.94, "optB88-vdW": -2.02, "RPBE": 2.06}}, "rise_of_the_top_from_the_clean_face_eV": {"rev-vdW-DF2": 1.12, "r²SCAN+rVV10": 1.16, "optB88-vdW": 1.07, "RPBE": 1.03, "range": "0.13 eV, 12% of their mean size (0.09 eV without RPBE)", "signs": "agree"}, "rates": {"about": "By transition-state theory, at kT/h over the highest in free energy of the top and the two sides, with no tunnelling, diffusion or count of equivalent paths. Where two fragments meet, a constant is per site, and is to be multiplied by both coverages. The adsorbate's atoms vibrate harmonically on a rigid slab, with imaginary modes and those under 50 cm⁻¹ raised to that, which understates the entropy of what is loosely bound. They leave out the layer's own vibrations and the entropy of its arrangements. The products apart have no energy here, so no rise to them is counted.", "°C": [200, 300, 400], "forward": {"rev-vdW-DF2_zero_point_change_to_the_top_eV": -0.15, "rev-vdW-DF2_prefactor_over_the_top_at_300_°C_per_s": "2.6e+13", "log10_rate_constant_per_s": {"rev-vdW-DF2": [9.7, 10.4, 10.9], "r²SCAN+rVV10": [9.6, 10.4, 10.9], "optB88-vdW": [8.5, 9.4, 10.1], "RPBE": [12.1, 12.4, 12.6], "range": [3.6, 3.0, 2.5], "range_without_RPBE": [1.2, 1.0, 0.8]}}, "from_the_gas": {"about": "Of an ideal gas that is trapped at every collision, and then either leaves or takes this step, on 15 sites a nm². It assumes a free way to where the path begins, which may be a ready hole in the layer, so the real chance may be orders of magnitude lower.", "collisions_per_site_and_s_at_10_Pa": [4000.0, 3700.0, 3400.0], "log10_chance_per_collision_if_the_way_in_is_free": {"rev-vdW-DF2": [0.0, -0.2, -1.2], "r²SCAN+rVV10": [0.0, 0.0, 0.0], "optB88-vdW": [0.0, -0.1, -1.0], "RPBE": [-40.5, -35.1, -31.2], "range": [40.5, 35.1, 31.2], "range_without_RPBE": [0.0, 0.2, 1.2]}}}, "in_rev-vdW-DF2": {"apart": {"Rh(acac)3*": "C to 1 Rh (×5); O to 1 Rh (×3)"}, "along_the_path": {"before": {"eV_against_the_top_on_the_structures_mesh": -0.38, "parting_C25–H28_Å": 1.1, "bonded": "C to 1 Rh (×4); O to 1 Rh (×2)"}, "top": {"eV_against_the_top_on_the_structures_mesh": 0.0, "parting_C25–H28_Å": 1.39, "bonded": "C to 1 Rh (×5); O to 1 Rh (×2); H to 2 Rh"}, "after": {"eV_against_the_top_on_the_structures_mesh": -0.38, "parting_C25–H28_Å": 2.22, "bonded": "C to 1 Rh (×5); O to 1 Rh (×2); H to 3 Rh"}}, "at_the_top": {"bonds_to_the_slab_Å": {"C8–Rh(s)": [2.19], "C10–Rh(s)": [2.13], "O15–Rh(s)": [2.16], "C22–Rh(s)": [2.2], "C24–Rh(s)": [2.23], "C25–Rh(s)": [2.25], "H28–Rh(s)": [1.75, 2.01], "O29–Rh(s)": [2.15]}, "own_bonds_Å": {"C2–C6": 1.51, "Rh1–O7": 2.01, "C6–O7": 1.28, "C6–C8": 1.44, "C8–C10": 1.49, "C10–C11": 1.53, "Rh1–O15": 2.04, "C10–O15": 1.4, "C16–C20": 1.51, "Rh1–O21": 2.01, "C20–O21": 1.27, "C20–C22": 1.44, "C22–C24": 1.47, "C24–C25": 1.47, "C25–H28": 1.39, "Rh1–O29": 2.05, "C24–O29": 1.36, "C30–C34": 1.51, "Rh1–O35": 2.01, "C34–O35": 1.28, "C34–C36": 1.4, "C36–C38": 1.4, "C38–C39": 1.51, "Rh1–O43": 2.02, "C38–O43": 1.28}, "bader_charge_e": -0.62, "bader_charges_e": {"Rh1": 1.39, "C2": 0.0, "C6": 0.76, "O7": -1.06, "C8": -0.13, "C10": 0.45, "C11": 0.03, "O15": -0.96, "C16": 0.0, "C20": 0.79, "O21": -1.05, "C22": -0.1, "C24": 0.53, "C25": -0.09, "O29": -1.0, "C30": 0.02, "C34": 0.75, "O35": -1.04, "C36": -0.06, "C38": 0.75, "C39": 0.02, "O43": -1.06}, "work_function_eV": {"the_layer_alone": 4.21, "with_it": 3.22}, "wavenumbers_cm-1": "642i 11 42 49 57 73 80 83 86 97 103 114 130 143 157 166 173 195 200 213 216 221 226 231 243 244 257 269 275 284 311 326 342 349 367 386 409 420 431 437 449 475 488 515 541 544 575 587 618 628 647 652 678 681 707 765 799 810 841 866 885 921 926 937 942 951 973 981 987 995 1002 1010 1011 1016 1017 1038 1053 1064 1147 1153 1170 1193 1212 1251 1253 1320 1326 1328 1338 1345 1346 1385 1389 1395 1399 1400 1404 1407 1414 1419 1421 1422 1428 1456 1459 1493 1507 1510 1543 2726 2858 2889 2924 2948 2951 2952 2952 2956 2985 2986 3010 3012 3014 3030 3040 3052 3052 3068 3111", "to_the_nearest_spectators_Å": ["H14–H(l) 2.05", "H17–H(l) 2.20", "H23–N(l) 2.66"], "structure_Å": "Rh1 0.00 0.00 3.39; C2 -2.81 3.19 2.99; H3 -2.09 4.02 2.92; H4 -3.65 3.37 2.30; H5 -3.20 3.17 4.02; C6 -2.13 1.87 2.73; O7 -1.04 1.71 3.39; C8 -2.80 0.88 1.93; H9 -3.89 1.09 1.93; C10 -2.55 -0.59 1.97; C11 -3.42 -1.36 2.96; H12 -3.35 -0.89 3.96; H13 -4.47 -1.37 2.63; H14 -3.06 -2.39 3.05; O15 -1.19 -0.95 2.03; C16 2.90 -3.13 3.22; H17 2.23 -3.88 3.66; H18 3.69 -2.90 3.95; H19 3.39 -3.54 2.31; C20 2.15 -1.86 2.91; O21 1.03 -1.72 3.50; C22 2.81 -0.88 2.10; H23 3.90 -1.06 2.10; C24 2.49 0.55 2.00; C25 3.49 1.56 2.33; H26 4.39 1.19 2.84; H27 3.05 2.44 2.81; H28 4.09 2.32 1.33; O29 1.19 0.94 2.01; C30 -1.88 -1.36 6.97; H31 -1.72 -1.11 8.03; H32 -1.76 -2.44 6.84; H33 -2.91 -1.11 6.69; C34 -0.91 -0.64 6.07; O35 -1.16 -0.79 4.82; C36 0.14 0.10 6.64; H37 0.18 0.13 7.72; C38 1.15 0.80 5.95; C39 2.21 1.53 6.73; H40 3.20 1.10 6.50; H41 2.04 1.48 7.81; H42 2.24 2.58 6.41; O43 1.28 0.88 4.68; Rh(s) -1.90 1.29 -0.02; Rh(s) -3.17 -1.06 -0.01; Rh(s) -0.54 -1.14 -0.02; Rh(s) 2.23 -1.19 0.00; Rh(s) 3.48 1.22 0.11; Rh(s) 4.85 3.56 -0.04; Rh(s) 0.79 1.17 -0.08; H(l) -3.19 -4.26 2.22; H(l) 0.94 -4.90 2.21; N(l) 6.28 -0.37 1.15"}}, "notes": ["In RPBE the reactant lies above the free molecule at this structure, so barriers and rates from that state mean little there."], "doubts": ["The barrier to getting through the layer from the gas has no estimate here, and may be what limits this step."], "run_times": ["a search for a fragment's layers with the learned potential PET-MAD (162 atoms): 2,649 s on 16 vCPUs (AMD EPYC).", "anneals by molecular dynamics, and relaxations with a learned potential, and not DFT (112 atoms): 134 s on one shared H100.", "relaxations with a learned potential, and not DFT (112 atoms): 1 s on one shared H100.", "rev-vdW-DF2 relaxation of a slab in our DFT code, 4 runs (112 atoms): 78 to 91 s each on 16 vCPUs (AMD EPYC).", "rev-vdW-DF2 single point on a slab in our DFT code, with a search for lower electronic states, 3 runs (112 atoms): 47 to 1,188 s each on 16 vCPUs (AMD EPYC).", "a search for a fragment's poses with the learned potential PET-MAD (143 atoms): 920 s on 16 vCPUs (AMD EPYC).", "a search for a step's saddles with the learned potential PET-MAD, 2 runs (143 to 155 atoms): 905 to 1,487 s each on 16 vCPUs (AMD EPYC).", "a search for a fragment's poses among spectators with the learned potential PET-MAD (155 atoms): 607 s on 16 vCPUs (AMD EPYC).", "rev-vdW-DF2 search for a saddle and its ends in our DFT code, with the learned potential PET-MAD choosing the steps (155 atoms): 1,637 s on 16 vCPUs (AMD EPYC).", "r²SCAN+rVV10 single point on a slab in our DFT code, with a search for lower electronic states, 2 runs (112 to 155 atoms): 288 to 673 s each on 16 vCPUs (AMD EPYC).", "optB88-vdW single point on a slab in our DFT code, with a search for lower electronic states, 2 runs (112 to 155 atoms): 104 to 163 s each on 16 vCPUs (AMD EPYC).", "RPBE single point on a slab in our DFT code, with a search for lower electronic states, 2 runs (112 to 155 atoms): 91 to 112 s each on 16 vCPUs (AMD EPYC).", "a run of our DFT code that needed more memory (155 atoms): 341 s on 16 vCPUs (AMD EPYC).", "rev-vdW-DF2 single point on a slab in our DFT code, with a search for lower electronic states (155 atoms): 480 s on 32 vCPUs (AMD EPYC).", "rev-vdW-DF2 force constants of an adsorbate by finite differences in our DFT code, 8 runs (155 atoms): 1,256 to 1,780 s each on 16 vCPUs (AMD EPYC)."]}